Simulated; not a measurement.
{"formula": "In(NO3)3·5H2O", "space_group": "C2/c", "property": "Bader charges", "method": {"name": "r²SCAN+rVV10, with Bader's analysis of the density", "program": "our DFT code", "known_error": "In our tests on over 100 crystals, our DFT code's and VASP's mean charges of an element differed by 0.01 e in the median, and by about 0.3 e at most, in perchlorates, where our DFT code's match a calculation with all the electrons."}, "notes": ["Sites are numbered by element in the order of the structure's list, and are given only where an element's atoms differ by 0.05 e or more.", "A Bader charge is not an oxidation state: in a salt it's usually smaller, and in an alloy it also counts how the atoms share the space.", "Our own script averages the atoms' charges, and gives any maximum of the density on a bond between two like atoms of a non-metal or metalloid to those atoms.", "The remaining notes are on the crystal's structure and ground state.", "In a crystal of molecules, the gap in r²SCAN+rVV10 was typically 35 to 45% narrower than by G₀W₀ in our tests."], "values": {"mean_charges_e": {"In": 2.12, "N": 0.91, "H": 0.66, "O": -0.82}, "charges_of_unlike_sites_e": {"O1": -1.26, "O2": -0.49, "O3": -1.28, "O4": -0.59, "O5": -0.6, "O6": -0.58, "O7": -0.54, "O8": -1.24}, "mean_basin_volumes_Å3": {"In": 11.2, "N": 5.7, "H": 1.6, "O": 15.4}}, "structure": {"cell": {"a": 10.147, "b": 9.038, "c": 11.315, "beta": 90.51}, "sites": [["In", "4e", 0, 0.1835, 0.25], ["N", "4e", 0, 0.8822, 0.25], ["N", "8f", 0.2132, 0.4881, 1.0053], ["H", "8f", 0.0419, 0.2941, 0.4815], ["H", "8f", 0.0484, 0.4886, 0.3066], ["H", "8f", 0.0749, 0.171, 0.012], ["H", "8f", 0.2553, 0.1811, 0.1972], ["H", "8f", 0.2437, 0.3315, 0.6636], ["O", "4e", 0, 0.4279, 0.25], ["O", "4e", 0, 0.7474, 0.25], ["O", "8f", 0.0156, 0.2267, 0.0636], ["O", "8f", 0.0632, 0.0432, 0.6739], ["O", "8f", 0.1614, 0.3959, 0.5466], ["O", "8f", 0.1678, 0.4331, 0.9122], ["O", "8f", 0.193, 0.0688, 0.9405], ["O", "8f", 0.2094, 0.2143, 0.2682]], "relaxed_in": "r²SCAN+rVV10", "starting_structure": "a calculated one from the Materials Project"}, "ground_state": {"method": "r²SCAN+rVV10", "program": "our DFT code", "energy_above_hull_meV_per_atom": 0, "magnetic_order": "none"}, "run_times": {"this_property": ["Our DFT code, r²SCAN+rVV10 single point with Bader charges (56 atoms, 96 k-points): 31 s on 16 vCPUs (AMD EPYC)."]}}